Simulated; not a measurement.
{"formula": "Na2Ti3Cl8", "space_group": "C2/m", "property": "refractive index and optical absorption", "method": {"name": "r²SCAN+U by independent particles, moved to HSE06's gap, without excitons, local fields, phonons or spin–orbit coupling", "program": "dft", "known_error": "We have no test on magnets, and in our tests on 54 other crystals with direct gaps over 1.2 eV, it missed the refractive index measured below the gap by 3% on average."}, "notes": ["In a magnet one shift for all transitions is crude, and those within an ion's own shell, which colour many such crystals, are missing.", "The onsets share the error of HSE06's gap. In our tests on 44 magnetic insulators of 3d metals, HSE06 missed the measured gap, mostly an edge of absorption, by 0.7 eV on average, and was usually too wide.", "The remaining notes are on the crystal's structure and ground state.", "In our tests on five chlorides and bromides, the gap in r²SCAN with a U was up to 1.5 eV too narrow.", "r²SCAN+U can choose the wrong magnetic order, or give one to a crystal that really has none.", "With a U, an order of the d orbitals can distort a crystal far more than it really does."], "caution": "Some of these results are doubtful; see the notes after them.", "values": {"refractive_index_at_long_wavelengths": 1.74, "electronic_permittivity": 3.02, "refractive_index_at_589_nm": 1.78, "refractive_index_at_589_nm_by_polarisation": {"perpendicular to the ab plane": 1.73, "along a": 1.79, "along b": 1.81}, "birefringence_at_long_wavelengths": 0.055, "birefringence_at_589_nm": 0.084, "abbe_number": 19, "onset_of_direct_absorption_at_1_per_μm_eV": 2.9, "onset_above_band_gap_eV": 0.3, "onset_of_direct_absorption_at_10_per_μm_eV": 6.11, "direct_absorption_at_589_nm_per_μm": 0, "efficiency_of_an_ideal_solar_cell_0.5_μm_thick_by_direct_absorption_percent": 3.8}, "structure": {"cell": {"a": 12.965, "b": 7.516, "c": 7.844, "beta": 123.5}, "sites": [["Na", "4i", 0.3413, 0, 0.5264], ["Ti", "2a", 0, 0, 0], ["Ti", "4e", 0.25, 0.25, 0], ["Cl", "4i", 0.0959, 0, 0.786], ["Cl", "4i", 0.3994, 0, 0.2213], ["Cl", "8j", 0.1605, 0.2384, 0.2216]], "relaxed_in": "r²SCAN+U (U = 1.4 eV on Ti)", "starting_structure": "a measured one from the Crystallography Open Database"}, "ground_state": {"method": "r²SCAN+U", "program": "dft", "energy_above_hull_meV_per_atom": 3, "magnetic_order": "ferrimagnetic", "kind_of_order_is_decided_in_this_method": false}, "notes_on_the_results": {"notes": ["Every transition is moved up by 0.61 eV, which makes the least direct gap 2.81 eV, as in HSE06. The band gap in HSE06 is 2.60 eV, and without a phonon or the flip of a spin nothing is absorbed between the two.", "The transition across r²SCAN+U's least direct gap, at Γ, is forbidden or nearly so: its Kane energy 2|p|²/m is under 0.01 eV. No transition at that point up to 3.0 eV higher has a mean Kane energy of 1 eV.", "Some polarisation reaches 1 per μm at 2.88 eV, but from 3.37 to 3.79 eV none does, and only at 4.71 eV do they all. The first polarisation lies along b and the last nearly perpendicular to the ab plane, 90° apart. In between, the strongest absorption falls back to 0.00 per μm, at 3.52 eV.", "Up to 10 eV, the mean ε₂, smoothed, has peaks of 0.46 at 3.0 eV, 0.42 at 4.0 eV, 0.54 at 5.0 eV and 4.5 at 8.2 eV.", "Sunlight (AM1.5G) offers 5.1 mA/cm² above the band gap of 2.60 eV, of which a film 500 nm thick on a mirror, with no reflection at its front, absorbs 1.8 by direct transitions. With only the radiative loss of a perfect absorber with that gap, a film's efficiency would be 3.8%.", "A weaker band lies below the main absorption, and the onset at 1 per μm may be either's.", "The remaining notes are on the crystal's structure and ground state.", "The crystal's structure is within 0.1 Å of space group R-3m.", "The crystal's relaxation began in space group R-3m with 13 atoms in the primitive cell, and didn't keep that symmetry.", "The magnetic order is undecided, since the lowest states are too close to rank with confidence."]}, "run_times": {"this_property": ["HSE06 single point with band energies (13 atoms, 3×3×3 k-mesh, bands at 5 k-points, spin-polarised): 53 s on 16 vCPUs (AMD EPYC).", "r²SCAN+U single point with independent-particle optics, 2 runs (13 atoms, 128 k-points, spin-polarised): 44 s (1 k-point for the optics, 38 empty bands) and 7.4 min (74 empty bands) on 16 vCPUs (AMD EPYC).", "Together these used 2.4 vCPU-hours."]}}